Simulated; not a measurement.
{"formula": "Mg5Pt4Sn", "space_group": "P4/mmm", "property": "electric field gradients and quadrupole couplings", "method": {"name": "r²SCAN", "program": "dft", "known_error": "These runs use's own PAW data, which differ from the ground state's."}, "notes": ["The gradients are for atoms at rest. Vzz is the tensor's principal value of largest size. A coupling is the size of eQVzz/h, for the isotope's tabulated quadrupole moment Q (Stone, IAEA, INDC(NDS)-0833, 2021). A site's number counts its element's sites in the structure's order.", "Spin–orbit coupling is left out, which can move the gradients at and beside Pt and Sn. In our tests it moved some heavy elements' by next to nothing, and Bi's in Bi₂Se₃ by over half."], "caution": "Some of these results are doubtful; see the notes after them.", "values": {"sites": {"Mg1": {"Vzz_1e21_V_per_m2": -0.5, "asymmetry": 0.0, "isotope": "25Mg", "quadrupole_coupling_size_MHz": 2.43, "highest_NQR_line_MHz": 0.728}, "Mg2": {"Vzz_1e21_V_per_m2": -0.42, "asymmetry": 0.0, "isotope": "25Mg", "quadrupole_coupling_size_MHz": 2.04, "highest_NQR_line_MHz": 0.611}, "Mg3": {"Vzz_1e21_V_per_m2": 0.49, "asymmetry": 0.0, "isotope": "25Mg", "quadrupole_coupling_size_MHz": 2.38, "highest_NQR_line_MHz": 0.713}, "Pt1": {"Vzz_1e21_V_per_m2": 15.0, "asymmetry": 0.0, "Vzz_axis": "along c"}, "Pt2": {"Vzz_1e21_V_per_m2": 13.2, "asymmetry": 0.0, "Vzz_axis": "along c"}, "Sn": {"Vzz_1e21_V_per_m2": -7.47, "asymmetry": 0.0}}}, "structure": {"cell": {"a": 3.017, "c": 18.641}, "sites": [["Mg", "1a", 0, 0, 0], ["Mg", "2g", 0, 0, 0.1834], ["Mg", "2g", 0, 0, 0.3658], ["Pt", "2h", 0.5, 0.5, 0.0922], ["Pt", "2h", 0.5, 0.5, 0.2772], ["Sn", "1d", 0.5, 0.5, 0.5]], "relaxed_in": "r²SCAN", "starting_structure": "a calculated one from the Alexandria database"}, "ground_state": {"method": "r²SCAN", "program": "dft", "energy_above_hull_meV_per_atom": 58, "magnetic_order": "none"}, "notes_on_the_results": {"notes": ["By Löwdin's projections in the DFT code, Pt1's d orbitals hold 9.41 electrons, and dxy + dx²−y² − (dxz + dyz)/2 − dz² is −0.07, with z along the axis of Vzz; Pt2's d orbitals hold 9.41 electrons, and dxy + dx²−y² − (dxz + dyz)/2 − dz² is −0.09, with z along the axis of Vzz. These counts move charge from anions to cations, so they compare only between sites with like neighbours, and to about 0.03 electron. A positive imbalance makes Vzz more positive, but uneven p orbitals, which aren't counted, often outweigh it.", "The gradient at Pt1 and Pt2 is what is left of large parts that cancel.", "At Mg1, Mg2, Mg3 and Sn, a coarser mesh of k-points may change the gradient by up to a quarter, or by 0.04 × 10²¹ V/m² where it is small.", "We haven't compared a gradient at Pt1 and Pt2 with measurement, so the known error doesn't cover it.", "The remaining notes are on the crystal's structure and ground state.", "The crystal's relaxation moved far from the starting structure."]}, "run_times": {"this_property": ["r²SCAN single point with electric field gradients (10 atoms, 2,166 k-points): 50 s on 4 vCPUs (Intel Xeon).", "r²SCAN single point with electric field gradients on a coarser k-mesh as a check (10 atoms, 1,156 k-points): 85 s on 4 vCPUs (Intel Xeon).", "r²SCAN single point (10 atoms, 512 k-points): 22 s on 4 vCPUs (AMD EPYC).", "Together these used 10 vCPU-minutes."]}}